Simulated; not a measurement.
{"formula": "KBe2GaF8", "space_group": "C2/m", "property": "spin–orbit splittings at the band edges", "method": {"name": "r²SCAN with spin–orbit coupling", "program": "dft", "known_error": "In our tests on 11 semiconductors with no atom heavier than tellurium, r²SCAN's split-off energies were typically 5% under the measured ones (in Carrier and Wei, arXiv:cond-mat/0403409), while its gaps are usually too narrow, and its spin splittings have had only one test against measurement (Sakano et al., arXiv:1205.3005)."}, "notes": ["The bands, and so the gap, were made self-consistent with spin–orbit coupling, with no atom moved.", "The crystal has an inversion, which with time reversal keeps every level twofold, so no band's spins are split.", "Coordinates of k are in the reciprocal axes of the conventional cell.", "The remaining notes are on the crystal's structure and ground state.", "The gap of a halide in r²SCAN is typically 25 to 35% too narrow, by our tests."], "values": {"r²SCAN_gap_without_the_coupling_eV": 7.16, "r²SCAN_gap_with_the_coupling_eV": 7.16, "valence_top_at": "zone-boundary point k = (1, 0, 0)", "conduction_bottom_at": "Γ", "valence_spin_splitting_meV": 0, "valence_spin_splitting_coefficient_α_eV_Å": 0, "conduction_spin_splitting_meV": 0, "conduction_spin_splitting_coefficient_α_eV_Å": 0}, "structure": {"cell": {"a": 7.966, "b": 5.179, "c": 7.714, "beta": 94.73}, "sites": [["K", "2a", 0, 0, 0], ["Be", "4i", 0.3716, 0, 0.7045], ["Ga", "2c", 0, 0, 0.5], ["F", "4i", 0.2337, 0, 0.5471], ["F", "4i", 0.3119, 0, 0.8804], ["F", "8j", 0.0158, 0.2537, 0.3249]], "relaxed_in": "r²SCAN", "starting_structure": "a calculated one from the Alexandria database"}, "ground_state": {"method": "r²SCAN", "program": "dft", "energy_above_hull_meV_per_atom": 17, "magnetic_order": "none"}, "notes_on_the_results": {"notes": ["Without the coupling, neither edge is a threefold level that lies clear of the other bands, so no split-off energy is given."]}, "run_times": {"this_property": ["r²SCAN+SOC single point with band energies (12 atoms, 64 k-points, with a search for the band edges over many further k-points): 5 s on 16 vCPUs (AMD EPYC)."]}}